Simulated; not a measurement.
{"series": "Reduction of Ru(VI) with n × fluoride, at a net charge of 0, to Ru(IV), with no proton", "what_changes": "the number of ligands, n", "about": "These values are gathered from the members' own records, and the series may have further members that aren't given here. A pair of members is compared in the methods that have both. The methods disagree on it if two put it in opposite orders, each by more than any stated margin, and it's otherwise too close to tell if one is within that margin. Signs are counted likewise. A percentage is null where the mean size is within the margin. Agreement between methods doesn't show that they're right.", "quantities": [{"quantity": "standard potential against the hydrogen electrode, in V, with 12 outer waters", "methods_and_checks": ["Single points in def2-TZVPD and SMD water, with any CCSD(T) in a local approximation (DLPNO) and near its basis limit, on B3LYP-D4's structures and vibrations of the lowest forms that a learned potential proposed, at 25 °C. Any CCSD(T) has ωB97M-V's outer waters. All methods share their arrangements, which scatter by about 6 kJ/mol a solute, so small differences between members may be chance. Against 76 potentials that were measured, or follow from measured constants, ωB97M-V's values with 12 outer waters were 0.20 V off on average (34% of their mean size), with a mean error of +0.12. The other methods' average misses were: PBE0-D3(BJ) 0.19, r²SCAN-D4 0.31, CCSD(T) 0.08 (on 12). Between like-charged cases that differ only in the ion or the ligand, the 104 changes were off by 35% of their measured mean size, and 96% of the 83 of 0.2 V or more had the right sign. Within one oxidation state, the 46 changes were off by 14% of their measured mean size, and 100% of the 35 of 0.2 V or more had the right sign. The check of ωB97M-V, whose marks were 0.3 V, 50% and 85%, was passed."], "members": [{"member": "n = 1", "note": "[RuO₂F(OH)(H₂O)] + H₂O + 2 e⁻ ⇌ [RuF(OH)₅]²⁻. Its record lists a doubt.", "ωB97M-V": 1.09, "PBE0-D3(BJ)": 0.83, "r²SCAN-D4": 0.58}, {"member": "n = 2", "note": "[RuO₂F₂(H₂O)₂] + 2 e⁻ ⇌ [RuF₂(OH)₄]²⁻.", "ωB97M-V": 1.21, "PBE0-D3(BJ)": 1.02, "r²SCAN-D4": 0.68}, {"member": "n = 3", "note": "[RuOF₃(OH)(H₂O)] + 2 e⁻ ⇌ [RuF₃(OH)₃]²⁻. For a cluster of [RuOF₃(OH)(H₂O)]: Its closed shell is unstable: letting the spins polarise lowers PBE0's energy by 0.02 eV in a small basis, but the energies are the closed shell's. Its record lists a doubt.", "ωB97M-V": 1.66, "PBE0-D3(BJ)": 1.53, "r²SCAN-D4": 1.15}, {"member": "n = 4", "note": "[RuOF₄(H₂O)] + 2 e⁻ ⇌ [RuF₄(OH)₂]²⁻. Its record lists a doubt.", "ωB97M-V": 2.07, "PBE0-D3(BJ)": 1.8, "r²SCAN-D4": 1.39}], "agreement": {"margin": 0.05, "all methods": {"on_each_member's_sign": {"agree": 4, "disagree": 0}, "on_each_pair's_order": {"agree": 6, "disagree": 0}}, "PBE0-D3(BJ) against ωB97M-V": {"on_each_member's_sign": {"agree": 4, "disagree": 0}, "on_each_pair's_order": {"agree": 6, "disagree": 0}, "mean_difference": -0.212, "mean_absolute_difference_as_percent_of_the_mean_size": 14.1, "mean_absolute_difference_in_changes_between_members_as_percent_of_their_mean_size": 14.5}, "r²SCAN-D4 against ωB97M-V": {"on_each_member's_sign": {"agree": 4, "disagree": 0}, "on_each_pair's_order": {"agree": 6, "disagree": 0}, "mean_difference": -0.557, "mean_absolute_difference_as_percent_of_the_mean_size": 37.0, "mean_absolute_difference_in_changes_between_members_as_percent_of_their_mean_size": 15.6}}}, {"quantity": "standard potential against the hydrogen electrode, in V, with no outer waters", "methods_and_checks": ["Single points in def2-TZVPD and SMD water, with any CCSD(T) in a local approximation (DLPNO) and near its basis limit, on B3LYP-D4's structures and vibrations of the lowest forms that a learned potential proposed, at 25 °C. Each species' form was chosen by ωB97M-V, allowing for outer waters, and so needn't be its lowest without them, or in another method. Against 76 potentials that were measured, or follow from measured constants, ωB97M-V's values with no outer waters were 0.47 V off on average (83% of their mean size), with a mean error of +0.43. The other methods' average misses were: PBE0-D3(BJ) 0.36, r²SCAN-D4 0.27, LC-ωPBE-D3(BJ) 0.44, CCSD(T) 0.29 (on 12). Between like-charged cases that differ only in the ion or the ligand, the 104 changes were off by 29% of their measured mean size, and 99% of the 83 of 0.2 V or more had the right sign. Within one oxidation state, the 46 changes were off by 18% of their measured mean size, and 100% of the 35 of 0.2 V or more had the right sign. The check of ωB97M-V, whose marks were 0.3 V, 50% and 85%, was missed."], "members": [{"member": "n = 1", "note": "[RuO₂F(OH)(H₂O)] + H₂O + 2 e⁻ ⇌ [RuF(OH)₅]²⁻. Its record lists a doubt.", "ωB97M-V": 0.94, "PBE0-D3(BJ)": 0.55, "r²SCAN-D4": 0.3, "LC-ωPBE-D3(BJ)": 0.75}, {"member": "n = 2", "note": "[RuO₂F₂(H₂O)] + H₂O + 2 e⁻ ⇌ [RuF₂(OH)₄]²⁻.", "ωB97M-V": 1.2, "PBE0-D3(BJ)": 0.81, "r²SCAN-D4": 0.56, "LC-ωPBE-D3(BJ)": 1.01}, {"member": "n = 3", "note": "[RuOF₃(OH)(H₂O)] + 2 e⁻ ⇌ [RuF₃(OH)₃]²⁻. Its record lists a doubt.", "ωB97M-V": 1.59, "PBE0-D3(BJ)": 1.28, "r²SCAN-D4": 0.93, "LC-ωPBE-D3(BJ)": 1.48}, {"member": "n = 4", "note": "[RuOF₄(H₂O)] + 2 e⁻ ⇌ [RuF₄(OH)₂]²⁻. Its record lists a doubt.", "ωB97M-V": 2.0, "PBE0-D3(BJ)": 1.61, "r²SCAN-D4": 1.21, "LC-ωPBE-D3(BJ)": 1.82}, {"member": "n = 5", "note": "[RuOF₄(HF)] + 2 e⁻ ⇌ [RuF₅(OH)]²⁻.", "ωB97M-V": 2.4, "PBE0-D3(BJ)": 2.01, "r²SCAN-D4": 1.62, "LC-ωPBE-D3(BJ)": 2.25}], "agreement": {"margin": 0.05, "all methods": {"on_each_member's_sign": {"agree": 5, "disagree": 0}, "on_each_pair's_order": {"agree": 10, "disagree": 0}}, "PBE0-D3(BJ) against ωB97M-V": {"on_each_member's_sign": {"agree": 5, "disagree": 0}, "on_each_pair's_order": {"agree": 10, "disagree": 0}, "mean_difference": -0.374, "mean_absolute_difference_as_percent_of_the_mean_size": 23.0, "mean_absolute_difference_in_changes_between_members_as_percent_of_their_mean_size": 4.3}, "r²SCAN-D4 against ωB97M-V": {"on_each_member's_sign": {"agree": 5, "disagree": 0}, "on_each_pair's_order": {"agree": 10, "disagree": 0}, "mean_difference": -0.702, "mean_absolute_difference_as_percent_of_the_mean_size": 43.2, "mean_absolute_difference_in_changes_between_members_as_percent_of_their_mean_size": 11.8}, "LC-ωPBE-D3(BJ) against ωB97M-V": {"on_each_member's_sign": {"agree": 5, "disagree": 0}, "on_each_pair's_order": {"agree": 10, "disagree": 0}, "mean_difference": -0.164, "mean_absolute_difference_as_percent_of_the_mean_size": 10.1, "mean_absolute_difference_in_changes_between_members_as_percent_of_their_mean_size": 5.4}}}]}